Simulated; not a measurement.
{"formula": "Ba4ZrRu3O12", "space_group": "R-3m", "property": "effective masses", "method": {"name": "r²SCAN without spin–orbit coupling or phonons, as the bare bands' conductivity masses, averaged over each edge's carriers at 300 K", "program": "The DFT code and BoltzTraP2 26.3.1"}, "notes": ["A carrier's mass is the harmonic mean over directions.", "The distance to the next band is the least at one k-point, among the states within 0.1 eV of the edge.", "The masses are averaged over magnetic domains.", "The moments are held in their order, which a real crystal may have lost at 300 K. Another order, even of nearly the same energy, can halve or double a heavy mass.", "The remaining notes are on the crystal's structure and ground state.", "r²SCAN can choose the wrong magnetic order, or give one to a crystal that really has none."], "caution": "Some of these results are doubtful; see the notes after them.", "structure": {"cell": {"a": 5.809, "c": 28.89}, "sites": [["Ba", "6c", 0, 0, 0.129], ["Ba", "6c", 0, 0, 0.2865], ["Zr", "3a", 0, 0, 0], ["Ru", "3b", 0, 0, 0.5], ["Ru", "6c", 0, 0, 0.4127], ["O", "18h", 0.1553, 0.8447, 0.4556], ["O", "18h", 0.1633, 0.8367, 0.6256]], "relaxed_in": "r²SCAN", "starting_structure": "a calculated one from the Materials Project"}, "values": {"electron_mass_mₑ": 4.4, "electron_masses_by_direction_mₑ": {"in the ab plane": 3.2, "along c": 16}, "electron_density_of_states_mass_mₑ": 5.8, "effective_density_of_conduction_states_at_300_K_per_cm3": 3.5e+20, "distance_to_the_next_conduction_band_of_its_spin_eV": 0.0, "hole_mass_mₑ": 8.2, "hole_masses_by_direction_mₑ": {"in the ab plane": 9.3, "along c": 6.7}, "hole_density_of_states_mass_mₑ": 8.9, "effective_density_of_valence_states_at_300_K_per_cm3": 6.7e+20, "distance_to_the_next_valence_band_of_its_spin_eV": 0.0}, "ground_state": {"method": "r²SCAN", "program": "dft", "energy_above_hull_meV_per_atom": 0, "magnetic_order": "antiferromagnetic", "kind_of_order_is_decided_in_this_method": false}, "notes_on_the_results": {"notes": ["Two bands of one spin meet at the valence top.", "The gap of these bands, 0.33 eV, is well under HSE06's, 1.33, but HSE06 can overstate the gaps of such compounds, so either may be the nearer.", "The real crystal may be a metal, without these band edges.", "The magnetic cell is twice as large as the crystal's primitive cell. That folds the bands, so the next band can be the same one, brought from another wavevector.", "The remaining notes are on the crystal's structure and ground state.", "The magnetic order is undecided, since the states that were compared may fill their orbitals differently.", "Without a U, the gap in r²SCAN of a compound with moments on an open d shell can be several times too narrow.", "The ground state leaves out spin–orbit coupling, which is strong on Ru, and can change or remove the moments, and with them the order and any gap."], "on_the_method": {"known_error": "We have no test on magnets or on bands as narrow as its electrons' and holes', whose masses depend strongly on the functional, and whose real carriers often hop as small polarons."}}, "run_times": {"this_property": ["r²SCAN single point with band energies, 6 runs (40 atoms, 196 k-points, spin-polarised): from 1.8 min (bands at 1 k-point) to 9.3 min (bands at 225 k-points) on 16 vCPUs, summing to 32 min.", "BoltzTraP2, band interpolation and Boltzmann transport (40 atoms, 20 bands, 387 irreducible k-points): 6 s on 4 vCPUs (Intel Xeon).", "Together these used 8.4 vCPU-hours."]}}